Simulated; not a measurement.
{"film": "Rh", "face": "Rh(211)", "precursor": "Rh(EtCp)(cod)", "co_reactants": ["CH3OH"], "abbreviations": {"EtCpH": "1-ethylcyclopentadiene, C7H10", "EtCp": "ethylcyclopentadienyl, C7H9", "cod": "1,5-cyclooctadiene, C8H12"}, "about": "A calculated cycle of thermal atomic layer deposition (ALD), in growth on one face of the film itself, so it says nothing of nucleation on another material. Its values are calculated, and use a measurement only where they say so. The precursor and the process may never have been tried, and volatility wasn't calculated. * marks an adsorbed species, (g) a gas and (s) a solid. Formulas show which atoms are joined, and no multiple bonds.", "caveat": "In rev-vdW-DF2's tests of this slab with Cl, CO and an adatom, a finer k-mesh than the energies' moved an energy of adsorption by up to 0.02 eV (1.3%), a wider cell (where the site was the same) by 0.006 eV (0.4%), and more held layers by 0.03 eV (1.7%), where the percentages are of those energies' mean size. The clean slab has no moment in rev-vdW-DF2, but r²SCAN+rVV10 has a magnetic state that is 2 meV an atom lower, which isn't used.", "series": ["Thermal ALD on Rh(211) with CH3OH, in which the metal's precursor changes", "Thermal ALD on Rh(211) from Rh(EtCp)(cod), in which the co-reactant changes", "Thermal ALD from Rh(EtCp)(cod) and CH3OH, in which the film or its face changes"], "conditions": "Rh(EtCp)(cod) at 10 Pa for 2 s, then CH3OH at 100 Pa for 10 s, each followed by 5 s in vacuum.", "method": {"slab": "The slab was cut from the crystal at rev-vdW-DF2's lattice (a = 3.811 Å), and is 8.4 Å thick, with its lowest 50% of atoms held. It has (111) terraces three atoms wide, between (100) steps.", "dft": "Plane-wave PAW DFT in our DFT code. Each adsorbed fragment and each step was calculated alone on a slab about 11 to 14 Å wide. Learned potentials proposed poses and paths, and rev-vdW-DF2 gave the structures and the adsorbates' harmonic vibrations. r²SCAN+rVV10, optB88-vdW and RPBE are single points on those. optB88-vdW is close kin to rev-vdW-DF2, so their agreement shows little. RPBE has no dispersion, and can leave a molecule unbound on those structures, which acts as a false barrier to its landing, so its kinetics means little for bulky precursors.", "network": "The steps were listed by rule: the loss of each ligand, the scissions of small fragments, chosen transfers of H and of ligands, and the ways to volatile products. A step outside that list may be faster. A metal complex or silane that any of our cycles doses is taken only in the pose in which it lands, even where a step makes it on the face. Some have a form that is lower by 0.2 to about 2 eV, so such a step can be far too slow. A larger ligand breaks down only by the one or two routes that a rough search with the learned potential PET-MAD found easiest, and takes H in one order. That choice matters: for one Ru precursor, adding other cycles' carbon fragments cut the growth 7 to 600 times, and the precursor's own deposition thousands of times.", "rates": "Harmonic transition-state theory, on the adsorbates' own modes less a saddle's lowest, with those under 50 cm⁻¹ raised to that, and ideal gases with their full entropy. There's no tunnelling, and equivalent paths count once. Diffusion and a molecule's landing in its adsorbed state are assumed to have no barrier. An atom joins or leaves a solid, with no barrier, as a bare adatom. On a flat face a lone one usually lies well above the solid, so the last ligand may leave more easily at a real step or island. A metal atom can also do so with one of the face's O, as at a kink, and in a further run with one halogen. Either can give etching, which may or may not be real. Where DFT's layers of a compound film's own elements, or of Al or Zn, gather into islands, atoms also pass straight between those and the solids, which can speed etching as well as growth, though a step's values are a lone adatom's. Other atoms first have to leave theirs.", "simulation": "Our own mean-field rate equations, with 15 sites a nm² and nothing fitted to measurements, ran from the clean face for up to 100 cycles. Residues can go on building up for thousands, so even a growth that isn't marked as still changing may later fall, or stop. By-products never return, one with a metal, Si or B but no C or H leaves no faster than its vapour pressure in that functional allows (where it isn't also a reactant, and the calculated solids and 100 Pa of O2 can make it up; RPBE's is often many powers of ten above the others', and can give false etching), and the face keeps its structure. In a cycle, residues stay on top and block the face, and a solid that their chemical potentials favour is only noted. The precursor was also run by itself, on the steps that all its cycles on this face share, and once more with its metal's carbides, nitrides, oxides and phosphides free to grow and one atomic layer of the film within reach. Any carbon of its own can also become graphite, with no barrier, in a third such run, and in no other. In those three its own O, and its N except on a nitride, are crowded as its other fragments are. No other solid has a surface of its own, so the model can miss the growth of an oxide that ends a real window. The cycles ended sooner only where they repeated exactly, or were very slow to integrate. Any others are marked as still changing if their deposit varied by over 5% plus 0.005 atoms a nm² in the last 30, unless they swing. A swing's mean can depend on the time steps. Bare foreign adatoms that are under 1e-20 a site name no solid, unless the face also holds islands of them, or bare carbon chains.", "crowding": "A fragment's binding weakens as in DFT's layers of it, or of one with the same two or more atoms other than H, and steeply beyond the densest, which a small cell can make too sharp for a large ligand. Any other, and NH3, is raised by the layer's spreading pressure times its van der Waals footprint, and if it's volatile by at most its binding. Any attraction in DFT's layers is left out, unless single atoms gather into islands. A gas with a calculated vapour pressure counts as volatile above 1e-4 Pa, a sharp switch that can itself start or stop the growth. Only this cycle's own layers lend their curves, so another cycle on this face may crowd the same fragment differently. A molecule that may lie on top of the layer takes almost no room, so one that evaporates slowly can pile up past a layer. A metal complex's saddle is raised as its reactants are, and any other by the mean of its two sides. There are no hydrogen bonds between unlike species, so NH3 and H2O are hindered too much. In 5678 of our rev-vdW-DF2 calculations of a fragment or a saddle in a layer of another, made after this rule was chosen, the mean rise was 0.52 eV, and 0.80 eV by this rule, whose mean error was 0.50 eV (77% of the rises' mean size). 40% of those layers were of O, CO, Cl or F, and 75% on pure metals. A full layer can jam, since a step's products need their whole size in it, which can give a false lack of growth. Growth can be very sensitive to those sizes: making one residue 7% smaller cut one cycle's a hundredfold, and giving fragments that differ only in H their own sizes, in place of one, moved some onsets by over 200 K, in several functionals alike. The model also assumes that H crowds only H, that bare metal atoms crowd only each other, that a co-reactant's own O, N, halogen, Si, B, Al or Zn species crowd only each other (but for O beside a halide or oxide precursor), and that all the rest crowd each other. In DFT's layers those groups do crowd each other. The assumption stands in for a real layer's defects and for reactions on top of it, so the groups' amounts can add up to more than a real face holds. One further run has a single group. Where a layer was calculated in two cells, and its lone fragment binds more strongly in the wider one than in the narrower, that gain is left out, as is any smaller repulsion."}, "checks_against_measurements": ["This model missed our pass mark against published processes (70% of each outcome right, and temperatures within 50 K, better than guessing their median and 75% in order). So did an earlier version, whose cases guided its changes. It ran at its own doses, on flat faces, and is fitted to no case, but wasn't built blind to any. Growth counted, self-limited or not, at any temperature that the paper tried, unless one foreign solid stayed favoured. The figures are rev-vdW-DF2's. Its new cases are too few for a pass. Of 6 processes that grew the metal, it grew it in 3, but all of those are just old cases with one more dose. In 6 that grew an oxide or a nitride, it grew no metal, but nothing else either. For 7 precursors, its temperatures of decomposition were a mean 219 K from the published ones (42% of the absolute temperature; +162 K with its sign), or 120 K (23%; +40 K) if their carbon can become graphite, against 85 K for guessing their median. Many of the published ones are only upper bounds, and one is disputed. On the old cases, which are no test of the changes, it grew the metal in 19 of the 24 that did (RPBE in 4, and rev-vdW-DF2 in 2 if every adsorbate crowds every other), and wrongly in 3 of the 11 that didn't. It was off by 78 K (16%; +58 K) in 18 lowest reported temperatures of growth, against 47 K for guessing, and by 267 K (50%; +255 K) in 8 of decomposition, or 126 K (24%; +37 K) with graphite, against 86 K. Temperatures outside 50 to 650 °C count as those ends, and without graphite 9 of the 15 precursors didn't decompose below 650 °C. Most of the processes that grew the metal burn the ligands of Ru, Rh or Ir, and none confirms the model's growth from a chloride, or of a silicide or an aluminide.", "Against the tabulated enthalpies of 26 whole reactions of 12 precursors (halides, carbonyls and RuO₄), for each molecule of precursor, the mean absolute error was 1.57 eV (47% of the mean size) in rev-vdW-DF2, 1.59 (47%) in r²SCAN+rVV10, 1.94 (57%) in optB88-vdW and 1.76 (52%) in RPBE. Every one was too far uphill in every method, so the methods' spread doesn't show this error. VASP repeated three of them in all but RPBE, and was a further 0.05 to 0.36 eV uphill (2% to 13% of the error). In rev-vdW-DF2, 93 differences between them of over 0.3 eV (5.1 on average) were 15% off, and 95% had the right sign. So rev-vdW-DF2 missed our pass mark (0.5 eV and 15%). For 3 that burn two precursors' ligands, the mean absolute error was 5.53 eV (8.9% of the mean size) in rev-vdW-DF2, 4.46 (7.1%) in r²SCAN+rVV10, 5.67 (9.1%) in optB88-vdW and 4.88 (7.8%) in RPBE. So rev-vdW-DF2 missed our pass mark (the same).", "Against 15 barriers of small molecules on Ru, Rh, Ir and NiAl, derived from measurements (three are those of functionals that match molecular beams, one of them RPBE), the mean absolute error was 0.41 eV (46% of the mean size) in rev-vdW-DF2, 0.50 (55%) in r²SCAN+rVV10, 0.35 (39%) in optB88-vdW and 0.16 (18%) in RPBE. On average rev-vdW-DF2 put the 7 from the gas 0.56 eV (77%) too low, the 5 splittings on the surface 0.29 eV (31%) too low and the 3 recombinations 0.28 eV (22%) too high. In rev-vdW-DF2, 29 differences between them of over 0.2 eV (0.87 on average) were 58% off, and 86% had the right sign. So rev-vdW-DF2 missed our pass mark (0.2 eV and 25%, with differences under 50% off and 85% right in sign). RPBE met it. Trends between faces are barely tested. No measured case had a halogen, a precursor or a large ligand, or was on Mo or a silicide.", "Against 9 binding energies of H, O and small molecules on Ru, Rh and Ir, derived from measurements, the mean absolute error was 0.33 eV (29% of the mean size) in rev-vdW-DF2, 0.49 (43%) in r²SCAN+rVV10, 0.33 (29%) in optB88-vdW and 0.29 (25%) in RPBE. In rev-vdW-DF2, all of them were too strong. RPBE's error is mostly that of NH₃ and two alkanes, which it binds too weakly or not at all. In rev-vdW-DF2, 7 differences between them of over 0.2 eV (0.61 on average) were 25% off, and 100% had the right sign. So rev-vdW-DF2 missed our pass mark (0.2 eV and 25%, with differences under 50% off and 85% right in sign). Trends between faces are barely tested. No measured case had a halogen, a precursor or a large ligand, or was on Mo or a compound."], "this_network": {"fragments": 104, "steps": {"with a saddle": 139, "with no saddle on their lowest proposed path": 1}, "layers": 12}, "how_steps_are_given": "Each functional's list is the reaction energy and the barrier (electronic, in eV), and log10 of the rate constant per second at 200, 300 and 400 °C. All are for the bare face, and count from reactants that lie apart, so crowding changes them. A rate is the constant times each reactant's coverage, and a landing's is for one site at its dose's pressure. The bonds and the prefactor are rev-vdW-DF2's, and the prefactor goes with the electronic barrier at 300 °C. The lists of fastest steps rank only scissions, chosen transfers and desorption, and not additions or most other reverse steps, which may be faster.", "cycle": {"simulation": "rev-vdW-DF2's at 400 °C", "outcome": "no growth of Rh, with solid C favoured", "route": "A closed route for one unit of film, which doesn't run at any useful rate. It's pieced together from the commonest steps in any of that simulation's cycles, with a preference for taking up a co-reactant and for ordinary by-products.", "net": {"reaction": "Rh(EtCp)(cod)(g) + 9/2 CH3OH(g) → Rh(s) + 15/2 C2H4(g) + 9/2 HCHO(g)", "electronic energy, and free energy at 200, 300 and 400 °C with each gas at 1 bar, in eV": {"rev-vdW-DF2": [7.89, 1.71, 0.6, -0.49], "r²SCAN+rVV10": [8.75, 2.57, 1.47, 0.37], "optB88-vdW": [7.39, 1.2, 0.1, -0.99], "RPBE": [5.7, -0.48, -1.59, -2.68]}, "agreement": "The functionals disagree on the sign at 300 °C, where they differ by up to 3.06 eV, or 326% of its mean size.", "by_other_methods": {"about": "Enthalpy at 298 K, partly from measurement. The gases and the solid's free atoms are in each method, in Gaussians, with rev-vdW-DF2's vibrations. The atoms condense by their elements' measured enthalpies of sublimation (CRC Handbook, 2000), and a compound forms from its elements in rev-vdW-DF2. It has no spin–orbit coupling, whose lowering of a heavy atom would put deposition further downhill. No rate or simulation uses it. Against the tabulated enthalpies of 12 reductions of gaseous halides and oxides by H₂, the mean absolute error was 0.46 eV (20% of the mean size) in ωB97M-V, 0.55 (23%) in ωB97M(2) and 0.35 (15%) in CCSD(T). So ωB97M-V missed our pass mark (0.5 eV and 15%). On the 26 reactions by which the slabs' methods were checked, the mean absolute error was 0.72 eV (21% of the mean size) in ωB97M-V, 0.85 (25%) in ωB97M(2) and 0.32 (9.4%) in CCSD(T). On the 3 that burn ligands, the mean absolute error was 1.68 eV (2.7% of the mean size) in ωB97M-V, 1.68 (2.7%) in ωB97M(2) and 0.32 (2.1%) in CCSD(T) (on the 1 that gave a value). No scored case had Rh or Ir.", "enthalpy_at_25_°C_eV": {"CCSD(T)": 6.86, "ωB97M-V": 6.61, "ωB97M(2)": 7.41}}}, "doses": [{"dose": "Rh(EtCp)(cod)", "sum": "Rh(EtCp)(cod)(g) + 9 CCHCHCC* → Rh(s) + 15/2 C2H4(g) + 9 CCHCC* + 9 C*", "steps": [{"step": "Rh(EtCp)(cod)(g) → Rh(EtCp)(cod)*", "rev-vdW-DF2": [-3.24, 0.0, 3.7, 3.6, 3.6], "r²SCAN+rVV10": [-3.89, 0.0, 3.7, 3.6, 3.6], "optB88-vdW": [-3.16, 0.0, 3.7, 3.6, 3.6], "RPBE": [0.31, 0.31, -4.7, -4.2, -3.9]}, {"step": "Rh(EtCp)(cod)* → Rh(cyclo[CH2CH2CHCHCH2CHCHCH])(EtCp)* + H*", "rev-vdW-DF2": [-1.03, 0.49, 9.1, 9.8, 10.3], "r²SCAN+rVV10": [-1.14, 0.53, 8.7, 9.5, 10.1], "optB88-vdW": [-1.02, 0.55, 8.5, 9.3, 9.9], "RPBE": [-0.86, 0.51, 8.9, 9.7, 10.2], "bonds_at_the_saddle": "C–H 1.53 Å", "log10_prefactor": 14.1}, {"step": "Rh(cyclo[CH2CH2CHCHCH2CHCHCH])(EtCp)* → Rh(EtCp)* + cyclo[CH2CH2CHCHCH2CHCHCH]*", "rev-vdW-DF2": [-0.98, 0.83, 4.5, 6.0, 7.1], "r²SCAN+rVV10": [-1.05, 0.85, 4.3, 5.9, 7.0], "optB88-vdW": [-1.0, 0.76, 5.2, 6.7, 7.7], "RPBE": [-1.53, 0.68, 6.0, 7.3, 8.2], "bonds_at_the_saddle": "Rh–C 3.12 Å", "log10_prefactor": 13.3}, {"step": "cyclo[CH2CH2CHCHCH2CHCHCH]* → cyclo[CCH2CH2CHCHCH2CHCH]* + H*", "rev-vdW-DF2": [-0.28, 0.34, 10.6, 11.0, 11.3], "r²SCAN+rVV10": [-0.32, 0.34, 10.6, 11.0, 11.3], "optB88-vdW": [-0.14, 0.5, 8.9, 9.6, 10.1], "RPBE": [-0.19, 0.47, 9.3, 9.9, 10.3], "bonds_at_the_saddle": "C–H 1.56 Å", "log10_prefactor": 14.0}, {"step": "cyclo[CCH2CH2CHCHCH2CHCH]* → cyclo[CCCH2CH2CHCHCH2CH]* + H*", "rev-vdW-DF2": [-0.18, 0.6, 8.4, 9.3, 9.9], "r²SCAN+rVV10": [-0.33, 0.52, 9.2, 10.0, 10.5], "optB88-vdW": [-0.11, 0.72, 7.1, 8.2, 9.0], "RPBE": [0.06, 0.88, 5.5, 6.9, 7.9], "bonds_at_the_saddle": "C–H 1.49 Å", "log10_prefactor": 14.6}, {"step": "cyclo[CCCH2CH2CHCHCH2CH]* → cyclo[CCCH2CH2CCHCH2CH]* + H*", "rev-vdW-DF2": [0.33, 0.77, 6.7, 7.9, 8.7], "r²SCAN+rVV10": [0.29, 0.78, 6.7, 7.8, 8.7], "optB88-vdW": [0.39, 0.84, 6.0, 7.3, 8.2], "RPBE": [0.49, 0.94, 4.9, 6.4, 7.5], "bonds_at_the_saddle": "C–H 1.72 Å", "log10_prefactor": 14.7}, {"step": "Rh(EtCp)* → Rh(cyclo[C(CHCH3)CHCHCHCH])* + H*", "rev-vdW-DF2": [-0.35, 0.57, 8.2, 9.1, 9.7], "r²SCAN+rVV10": [-0.44, 0.57, 8.2, 9.0, 9.6], "optB88-vdW": [-0.27, 0.65, 7.4, 8.3, 9.1], "RPBE": [-0.13, 0.58, 8.1, 8.9, 9.6], "bonds_at_the_saddle": "C–H 1.43 Å", "log10_prefactor": 14.0}, {"step": "cyclo[CCCH2CH2CCHCH2CH]* → cyclo[CCCH2CH2CCCH2CH]* + H*", "rev-vdW-DF2": [-0.66, 0.28, 11.2, 11.5, 11.7], "r²SCAN+rVV10": [-0.75, 0.28, 11.2, 11.5, 11.7], "optB88-vdW": [-0.57, 0.39, 10.0, 10.5, 10.9], "RPBE": [-0.41, 0.56, 8.2, 9.1, 9.6], "bonds_at_the_saddle": "C–H 1.57 Å", "log10_prefactor": 14.0}, {"step": "Rh(cyclo[C(CHCH3)CHCHCHCH])* → Rh* + cyclo[C(CHCH3)CHCHCHCH]*", "rev-vdW-DF2": [0.1, 0.47, 8.1, 9.0, 9.6], "r²SCAN+rVV10": [0.11, 0.48, 8.1, 8.9, 9.5], "optB88-vdW": [0.07, 0.46, 8.3, 9.1, 9.7], "RPBE": [0.23, 0.53, 7.5, 8.5, 9.1], "bonds_at_the_saddle": "Rh–C 2.89 Å", "log10_prefactor": 13.2}, {"step": "cyclo[CCCH2CH2CCCH2CH]* → cyclo[CCCH2CHCCCHCH2]* + H*", "rev-vdW-DF2": [-0.08, 0.67, 7.1, 8.2, 8.9], "r²SCAN+rVV10": [-0.11, 0.69, 7.0, 8.0, 8.8], "optB88-vdW": [-0.02, 0.76, 6.1, 7.3, 8.2], "RPBE": [0.06, 0.82, 5.5, 6.8, 7.8], "bonds_at_the_saddle": "C–H 1.58 Å", "log10_prefactor": 14.1}, {"step": "cyclo[CCCH2CHCCCHCH2]* → CCHCH2CCCH2CHC*", "rev-vdW-DF2": [-0.37, 0.92, 4.0, 5.6, 6.8], "r²SCAN+rVV10": [-0.47, 0.91, 4.1, 5.7, 6.9], "optB88-vdW": [-0.29, 0.95, 3.6, 5.4, 6.6], "RPBE": [-0.28, 0.92, 3.9, 5.6, 6.8], "bonds_at_the_saddle": "C–C 1.94 Å", "log10_prefactor": 13.7}, {"step": "cyclo[C(CHCH3)CHCHCHCH]* → cyclo[C(CHCH2)CHCHCHCH]* + H*", "rev-vdW-DF2": [-0.35, 0.35, 9.9, 10.3, 10.7], "r²SCAN+rVV10": [-0.42, 0.31, 10.3, 10.7, 11.0], "optB88-vdW": [-0.28, 0.47, 8.6, 9.3, 9.8], "RPBE": [-0.34, 0.44, 9.0, 9.6, 10.0], "bonds_at_the_saddle": "C–H 1.37 Å", "log10_prefactor": 13.4}, {"step": "cyclo[C(CHCH2)CHCHCHCH]* → cyclo[C(CHCH)CHCHCHCH]* + H*", "rev-vdW-DF2": [0.24, 0.75, 6.3, 7.5, 8.3], "r²SCAN+rVV10": [0.16, 0.74, 6.3, 7.5, 8.3], "optB88-vdW": [0.36, 0.85, 5.2, 6.5, 7.5], "RPBE": [0.54, 0.96, 4.0, 5.5, 6.6], "bonds_at_the_saddle": "C–H 1.64 Å", "log10_prefactor": 14.0}, {"step": "CCHCH2CCCH2CHC* → CCHCH2CCCHCHC* + H*", "rev-vdW-DF2": [-0.51, 0.56, 8.4, 9.3, 9.9], "r²SCAN+rVV10": [-0.62, 0.53, 8.8, 9.6, 10.1], "optB88-vdW": [-0.47, 0.63, 7.6, 8.6, 9.3], "RPBE": [-0.52, 0.56, 8.4, 9.3, 9.9], "bonds_at_the_saddle": "C–H 1.52 Å", "log10_prefactor": 14.2}, {"step": "cyclo[C(CHCH)CHCHCHCH]* → cyclo[C(CHCH)CCHCHCH]* + H*", "rev-vdW-DF2": [-0.11, 0.56, 9.0, 9.8, 10.3], "r²SCAN+rVV10": [-0.25, 0.49, 9.7, 10.4, 10.8], "optB88-vdW": [0.03, 0.7, 7.4, 8.5, 9.2], "RPBE": [0.29, 0.95, 4.8, 6.3, 7.4], "bonds_at_the_saddle": "C–H 1.58 Å", "log10_prefactor": 14.7}, {"step": "CCHCH2CCCHCHC* → CCH2CHC* + CCHCHC*", "rev-vdW-DF2": [-0.07, 1.6, -3.7, -0.7, 1.4], "r²SCAN+rVV10": [-0.24, 1.55, -3.2, -0.3, 1.7], "optB88-vdW": [0.0, 1.69, -4.6, -1.5, 0.7], "RPBE": [-0.09, 1.65, -4.2, -1.1, 1.0], "bonds_at_the_saddle": "C–C 1.97 Å", "log10_prefactor": 13.4}, {"step": "cyclo[C(CHCH)CCHCHCH]* → cyclo[C(CHC)CCHCHCH]* + H*", "rev-vdW-DF2": [-0.07, 0.6, 7.8, 8.8, 9.5], "r²SCAN+rVV10": [-0.16, 0.6, 7.9, 8.8, 9.5], "optB88-vdW": [-0.02, 0.67, 7.1, 8.2, 8.9], "RPBE": [-0.14, 0.54, 8.5, 9.3, 9.9], "bonds_at_the_saddle": "C–H 1.60 Å", "log10_prefactor": 14.0}, {"step": "cyclo[C(CHC)CCHCHCH]* → cyclo[C(CHC)CCCHCH]* + H*", "rev-vdW-DF2": [0.11, 0.68, 7.3, 8.3, 9.1], "r²SCAN+rVV10": [0.11, 0.73, 6.8, 7.9, 8.7], "optB88-vdW": [0.16, 0.75, 6.5, 7.7, 8.5], "RPBE": [0.15, 0.73, 6.7, 7.9, 8.7], "bonds_at_the_saddle": "C–H 1.57 Å", "log10_prefactor": 14.3}, {"step": "cyclo[C(CHC)CCCHCH]* → CCHCHC(C)CHC*", "rev-vdW-DF2": [-0.38, 0.5, 8.5, 9.3, 9.9], "r²SCAN+rVV10": [-0.46, 0.55, 8.0, 8.9, 9.5], "optB88-vdW": [-0.39, 0.56, 7.9, 8.8, 9.5], "RPBE": [-0.37, 0.55, 8.0, 8.9, 9.5], "bonds_at_the_saddle": "C–C 1.86 Å", "log10_prefactor": 13.7}, {"step": "CCHCHC(C)CHC* → CCHCHCC* + CHC*", "rev-vdW-DF2": [-0.45, 1.13, 2.1, 4.1, 5.5], "r²SCAN+rVV10": [-0.55, 1.18, 1.5, 3.6, 5.1], "optB88-vdW": [-0.35, 1.21, 1.1, 3.3, 4.8], "RPBE": [-0.42, 1.2, 1.3, 3.4, 4.9], "bonds_at_the_saddle": "C–C 2.04 Å", "log10_prefactor": 14.0}, {"step": "CCHCHCC* → CCHCHC* + C*", "times": "10", "rev-vdW-DF2": [-0.3, 1.31, -0.2, 2.2, 3.9], "r²SCAN+rVV10": [-0.46, 1.33, -0.4, 2.0, 3.7], "optB88-vdW": [-0.18, 1.4, -1.1, 1.4, 3.2], "RPBE": [-0.21, 1.4, -1.1, 1.4, 3.2], "bonds_at_the_saddle": "C–C 2.03 Å", "log10_prefactor": 13.7}, {"step": "CCH2CHC* → CCHCHC* + H*", "rev-vdW-DF2": [-0.33, 0.63, 8.0, 8.9, 9.6], "r²SCAN+rVV10": [-0.41, 0.62, 8.1, 9.0, 9.6], "optB88-vdW": [-0.25, 0.74, 6.9, 8.0, 8.7], "RPBE": [-0.19, 0.75, 6.7, 7.8, 8.6], "bonds_at_the_saddle": "C–H 1.41 Å", "log10_prefactor": 14.4}, {"step": "CCHCHC* → CCHCC* + H*", "times": "12", "rev-vdW-DF2": [0.57, 1.16, 3.1, 5.0, 6.3], "r²SCAN+rVV10": [0.58, 1.22, 2.5, 4.5, 5.9], "optB88-vdW": [0.7, 1.3, 1.6, 3.7, 5.2], "RPBE": [0.71, 1.31, 1.5, 3.6, 5.2], "bonds_at_the_saddle": "C–H 1.64 Å", "log10_prefactor": 15.2}, {"step": "CCHCC* → CCHC* + C*", "times": "3", "rev-vdW-DF2": [-0.58, 0.91, 3.8, 5.4, 6.6], "r²SCAN+rVV10": [-0.74, 0.92, 3.6, 5.3, 6.5], "optB88-vdW": [-0.57, 0.94, 3.4, 5.2, 6.4], "RPBE": [-0.64, 0.88, 4.0, 5.7, 6.8], "bonds_at_the_saddle": "C–C 1.96 Å", "log10_prefactor": 13.4}, {"step": "CCHC* → CHC* + C*", "times": "3", "rev-vdW-DF2": [-0.89, 1.06, 2.3, 4.2, 5.6], "r²SCAN+rVV10": [-1.07, 1.0, 3.0, 4.8, 6.0], "optB88-vdW": [-0.8, 1.21, 0.8, 2.9, 4.5], "RPBE": [-0.83, 1.16, 1.3, 3.4, 4.9], "bonds_at_the_saddle": "C–C 1.80 Å", "log10_prefactor": 13.6}, {"step": "2 C* → C2*", "times": "7/2", "rev-vdW-DF2": [0.57, 2.02, -8.1, -4.4, -1.8], "r²SCAN+rVV10": [0.72, 2.25, -10.6, -6.4, -3.5], "optB88-vdW": [0.42, 1.91, -7.0, -3.4, -1.0], "RPBE": [0.5, 1.9, -6.9, -3.4, -0.9], "bonds_at_the_saddle": "C–C 1.93 Å", "log10_prefactor": 13.3}, {"step": "C2* + H* → CHC*", "times": "7/2", "rev-vdW-DF2": [-0.39, 0.66, 6.0, 7.2, 8.1], "r²SCAN+rVV10": [-0.32, 0.73, 5.3, 6.6, 7.6], "optB88-vdW": [-0.44, 0.67, 5.9, 7.2, 8.0], "RPBE": [-0.48, 0.65, 6.1, 7.3, 8.2], "bonds_at_the_saddle": "C–H 1.56 Å", "log10_prefactor": 13.1}, {"step": "CHC* + H* → CH2C*", "times": "15/2", "rev-vdW-DF2": [0.51, 0.78, 4.5, 6.0, 7.0], "r²SCAN+rVV10": [0.59, 0.85, 3.8, 5.4, 6.5], "optB88-vdW": [0.46, 0.79, 4.4, 5.9, 7.0], "RPBE": [0.46, 0.77, 4.6, 6.1, 7.1], "bonds_at_the_saddle": "C–H 1.56 Å", "log10_prefactor": 12.8}, {"step": "CH2C* + H* → CH2CH*", "times": "15/2", "rev-vdW-DF2": [0.41, 0.71, 5.5, 6.8, 7.7], "r²SCAN+rVV10": [0.56, 0.75, 5.1, 6.4, 7.4], "optB88-vdW": [0.27, 0.75, 5.1, 6.4, 7.4], "RPBE": [0.1, 0.73, 5.2, 6.5, 7.5], "bonds_at_the_saddle": "C–H 1.49 Å", "log10_prefactor": 13.0}, {"step": "CH2CH* + H* → C2H4*", "times": "15/2", "rev-vdW-DF2": [0.0, 0.44, 8.1, 8.9, 9.5], "r²SCAN+rVV10": [0.04, 0.48, 7.6, 8.6, 9.2], "optB88-vdW": [-0.01, 0.46, 7.9, 8.8, 9.4], "RPBE": [-0.04, 0.44, 8.1, 9.0, 9.6], "bonds_at_the_saddle": "C–H 1.66 Å", "log10_prefactor": 12.8}, {"step": "C2H4* → C2H4(g)", "times": "15/2", "rev-vdW-DF2": [1.63, 1.63, -0.6, 2.3, 4.4], "r²SCAN+rVV10": [1.88, 1.88, -3.2, 0.2, 2.5], "optB88-vdW": [1.56, 1.56, 0.1, 2.9, 4.8], "RPBE": [0.93, 0.93, 6.9, 8.5, 9.6], "log10_prefactor": 16.6}, {"step": "Rh* → Rh(s)", "reaction_energy_eV": {"rev-vdW-DF2": -0.4, "r²SCAN+rVV10": -0.39, "optB88-vdW": -0.38, "RPBE": -0.34}}]}, {"dose": "CH3OH", "sum": "9 CCHCC* + 9/2 CH3OH(g) + 9 C* → 9 CCHCHCC* + 9/2 HCHO(g)", "steps": [{"step": "CH3OH(g) → CH3OH*", "times": "9/2", "rev-vdW-DF2": [-0.82, 0.0, 5.2, 5.1, 5.1], "r²SCAN+rVV10": [-0.98, 0.0, 5.2, 5.1, 5.1], "optB88-vdW": [-0.85, 0.0, 5.2, 5.1, 5.1], "RPBE": [-0.2, 0.0, 3.8, 3.7, 3.6]}, {"step": "CH3OH* → CH3O* + H*", "times": "9/2", "rev-vdW-DF2": [-0.51, 0.51, 9.2, 9.9, 10.3], "r²SCAN+rVV10": [-0.6, 0.54, 9.0, 9.6, 10.1], "optB88-vdW": [-0.51, 0.58, 8.6, 9.3, 9.8], "RPBE": [-0.41, 0.71, 7.1, 8.1, 8.8], "bonds_at_the_saddle": "O–H 1.38 Å", "log10_prefactor": 14.4}, {"step": "CH3O* → HCHO* + H*", "times": "9/2", "rev-vdW-DF2": [-0.07, 0.63, 7.6, 8.5, 9.1], "r²SCAN+rVV10": [-0.11, 0.61, 7.8, 8.6, 9.2], "optB88-vdW": [0.01, 0.74, 6.4, 7.4, 8.2], "RPBE": [0.0, 0.74, 6.4, 7.5, 8.2], "bonds_at_the_saddle": "C–H 1.45 Å", "log10_prefactor": 14.0}, {"step": "CCHCC* + H* → CCHCHC*", "times": "9", "rev-vdW-DF2": [-0.57, 0.58, 6.7, 7.8, 8.6], "r²SCAN+rVV10": [-0.58, 0.64, 6.1, 7.3, 8.2], "optB88-vdW": [-0.7, 0.6, 6.5, 7.7, 8.5], "RPBE": [-0.71, 0.6, 6.6, 7.7, 8.5], "bonds_at_the_saddle": "C–H 1.64 Å", "log10_prefactor": 13.0}, {"step": "CCHCHC* + C* → CCHCHCC*", "times": "9", "rev-vdW-DF2": [0.3, 1.61, -3.7, -0.7, 1.4], "r²SCAN+rVV10": [0.46, 1.79, -5.6, -2.3, 0.0], "optB88-vdW": [0.18, 1.58, -3.4, -0.5, 1.6], "RPBE": [0.21, 1.61, -3.7, -0.7, 1.4], "bonds_at_the_saddle": "C–C 2.03 Å", "log10_prefactor": 13.4}, {"step": "HCHO* → HCHO(g)", "times": "9/2", "rev-vdW-DF2": [1.44, 1.44, 1.8, 4.4, 6.1], "r²SCAN+rVV10": [1.66, 1.66, -0.6, 2.4, 4.4], "optB88-vdW": [1.42, 1.42, 2.0, 4.5, 6.3], "RPBE": [0.83, 0.83, 8.3, 9.7, 10.7], "log10_prefactor": 17.0}]}]}, "competing_reactions": {"fastest_steps_of_each_reactant_and_ligand": {"Rh(EtCp)(cod)*": [{"step": "Rh(EtCp)(cod)* → Rh(cyclo[CH2CH2CHCHCH2CHCHCH])(EtCp)* + H*", "values": "as above"}, {"step": "Rh(EtCp)(cod)* → Rh(cyclo[CCH2CH2CHCHCH2CH2CH])(EtCp)* + H*", "rev-vdW-DF2": [-1.4, 0.47, 8.9, 9.6, 10.1], "r²SCAN+rVV10": [-1.54, 0.46, 9.1, 9.8, 10.3], "optB88-vdW": [-1.29, 0.55, 8.1, 8.9, 9.5], "RPBE": [-1.49, 0.61, 7.5, 8.4, 9.1], "bonds_at_the_saddle": "C–H 1.57 Å", "log10_prefactor": 13.8}, {"step": "Rh(EtCp)(cod)* → Rh(cod)* + (EtCp)*", "rev-vdW-DF2": [-1.69, 0.45, 8.8, 9.6, 10.1], "r²SCAN+rVV10": [-1.73, 0.51, 8.2, 9.1, 9.7], "optB88-vdW": [-1.74, 0.47, 8.6, 9.4, 10.0], "RPBE": [-2.4, 0.39, 9.4, 10.1, 10.6], "bonds_at_the_saddle": "Rh–C 2.27 Å", "log10_prefactor": 13.5}, {"step": "Rh(EtCp)(cod)* → Rh(EtCp)(cod)(g)", "rev-vdW-DF2": [3.24, 3.24, -16.5, -10.3, -6.0], "r²SCAN+rVV10": [3.89, 3.89, -23.3, -16.0, -10.8], "optB88-vdW": [3.16, 3.16, -15.6, -9.6, -5.4], "RPBE": [-0.31, 0.0, 13.0, 13.1, 13.1], "log10_prefactor": 18.2}], "CH3OH*": [{"step": "CH3OH* → CH3O* + H*", "values": "as above"}, {"step": "CH3OH* → CH3OH(g)", "rev-vdW-DF2": [0.82, 0.82, 7.8, 9.1, 10.0], "r²SCAN+rVV10": [0.98, 0.98, 6.0, 7.7, 8.8], "optB88-vdW": [0.85, 0.85, 7.4, 8.8, 9.8], "RPBE": [0.2, 0.2, 13.0, 13.1, 13.1], "log10_prefactor": 16.3}, {"step": "CH3OH* → CH2OH* + H*", "rev-vdW-DF2": [-0.35, 0.46, 8.4, 8.9, 9.3], "r²SCAN+rVV10": [-0.45, 0.42, 8.8, 9.3, 9.6], "optB88-vdW": [-0.28, 0.57, 7.1, 7.9, 8.5], "RPBE": [-0.16, 0.68, 6.0, 7.0, 7.7], "bonds_at_the_saddle": "C–H 1.45 Å", "log10_prefactor": 12.9}], "(EtCp)*": [{"step": "(EtCp)* → cyclo[C(CHCH3)CHCHCHCH]* + H*", "rev-vdW-DF2": [-0.36, 0.36, 10.0, 10.5, 10.8], "r²SCAN+rVV10": [-0.47, 0.31, 10.5, 10.9, 11.2], "optB88-vdW": [-0.31, 0.44, 9.1, 9.8, 10.2], "RPBE": [-0.02, 0.5, 8.5, 9.3, 9.8], "bonds_at_the_saddle": "C–H 1.42 Å", "log10_prefactor": 13.6}], "cod*": [{"step": "cod* → cyclo[CH2CH2CHCHCH2CHCHCH]* + H*", "rev-vdW-DF2": [-0.4, 0.34, 10.2, 10.6, 10.9], "r²SCAN+rVV10": [-0.5, 0.29, 10.7, 11.0, 11.2], "optB88-vdW": [-0.35, 0.43, 9.2, 9.8, 10.2], "RPBE": [-0.14, 0.59, 7.5, 8.4, 9.0], "bonds_at_the_saddle": "C–H 1.37 Å", "log10_prefactor": 13.6}, {"step": "cod* → cyclo[CCH2CH2CHCHCH2CH2CH]* + H*", "rev-vdW-DF2": [-0.22, 0.4, 9.7, 10.2, 10.6], "r²SCAN+rVV10": [-0.31, 0.39, 9.8, 10.3, 10.6], "optB88-vdW": [-0.05, 0.56, 8.0, 8.8, 9.4], "RPBE": [0.02, 0.67, 6.9, 7.8, 8.5], "bonds_at_the_saddle": "C–H 1.57 Å", "log10_prefactor": 13.8}, {"step": "cod* → cod(g)", "rev-vdW-DF2": [2.73, 2.73, -10.5, -5.5, -2.0], "r²SCAN+rVV10": [3.17, 3.17, -15.2, -9.4, -5.3], "optB88-vdW": [2.69, 2.69, -10.1, -5.2, -1.7], "RPBE": [0.95, 0.95, 8.3, 10.1, 11.2], "log10_prefactor": 18.5}]}, "the_precursor_alone": {"about": "One dose and purge of the precursor on the clean face at 400 °C, in rev-vdW-DF2's simulation.", "gases_given_off_less_taken_up_per_nm2": {"H2(g)": 9.7, "Rh(EtCp)(cod)(g)": -1.2, "cod(g)": 0.0068}, "left_on_each_nm2": {"CCHCHCC*": 2.5, "CCHCC*": 0.9, "C*": 0.82, "C2*": 0.48, "CCHC*": 0.14}, "one_of_its_routes": "Rh(EtCp)(cod)(g) → Rh(s) + 3 CCHCHCC* + 15/2 H2(g)", "steps": [{"step": "Rh(EtCp)(cod)(g) → Rh(EtCp)(cod)*", "values": "as above"}, {"step": "Rh(EtCp)(cod)* → Rh(cyclo[CH2CH2CHCHCH2CHCHCH])(EtCp)* + H*", "values": "as above"}, {"step": "Rh(cyclo[CH2CH2CHCHCH2CHCHCH])(EtCp)* → Rh(EtCp)* + cyclo[CH2CH2CHCHCH2CHCHCH]*", "values": "as above"}, {"step": "cyclo[CH2CH2CHCHCH2CHCHCH]* → cyclo[CCH2CH2CHCHCH2CHCH]* + H*", "values": "as above"}, {"step": "cyclo[CCH2CH2CHCHCH2CHCH]* → cyclo[CCCH2CH2CHCHCH2CH]* + H*", "values": "as above"}, {"step": "cyclo[CCCH2CH2CHCHCH2CH]* → cyclo[CCCH2CH2CCHCH2CH]* + H*", "values": "as above"}, {"step": "Rh(EtCp)* → Rh(cyclo[C(CHCH3)CHCHCHCH])* + H*", "values": "as above"}, {"step": "cyclo[CCCH2CH2CCHCH2CH]* → cyclo[CCCH2CH2CCCH2CH]* + H*", "values": "as above"}, {"step": "Rh(cyclo[C(CHCH3)CHCHCHCH])* → Rh* + cyclo[C(CHCH3)CHCHCHCH]*", "values": "as above"}, {"step": "cyclo[CCCH2CH2CCCH2CH]* → cyclo[CCCH2CHCCCHCH2]* + H*", "values": "as above"}, {"step": "cyclo[CCCH2CHCCCHCH2]* → CCHCH2CCCH2CHC*", "values": "as above"}, {"step": "cyclo[C(CHCH3)CHCHCHCH]* → cyclo[C(CHCH2)CHCHCHCH]* + H*", "values": "as above"}, {"step": "cyclo[C(CHCH2)CHCHCHCH]* → cyclo[C(CHCH)CHCHCHCH]* + H*", "values": "as above"}, {"step": "CCHCH2CCCH2CHC* → CCHCH2CCCHCHC* + H*", "values": "as above"}, {"step": "cyclo[C(CHCH)CHCHCHCH]* → cyclo[C(CHCH)CCHCHCH]* + H*", "values": "as above"}, {"step": "CCHCH2CCCHCHC* → CCH2CHC* + CCHCHC*", "values": "as above"}, {"step": "cyclo[C(CHCH)CCHCHCH]* → cyclo[C(CHC)CCHCHCH]* + H*", "values": "as above"}, {"step": "cyclo[C(CHC)CCHCHCH]* → cyclo[C(CHC)CCCHCH]* + H*", "values": "as above"}, {"step": "cyclo[C(CHC)CCCHCH]* → CCHCHC(C)CHC*", "values": "as above"}, {"step": "CCHCHC(C)CHC* → CCHCHCC* + CHC*", "values": "as above"}, {"step": "CCH2CHC* → CCHCHC* + H*", "values": "as above"}, {"step": "CHC* → C2* + H*", "rev-vdW-DF2": [0.39, 1.05, 3.4, 5.1, 6.4], "r²SCAN+rVV10": [0.32, 1.05, 3.4, 5.2, 6.4], "optB88-vdW": [0.44, 1.11, 2.7, 4.6, 5.9], "RPBE": [0.48, 1.13, 2.5, 4.5, 5.8], "bonds_at_the_saddle": "C–H 1.56 Å", "log10_prefactor": 14.4}, {"step": "C2* → 2 C*", "rev-vdW-DF2": [-0.57, 1.45, -1.9, 0.8, 2.6], "r²SCAN+rVV10": [-0.72, 1.53, -2.7, 0.1, 2.0], "optB88-vdW": [-0.42, 1.48, -2.2, 0.5, 2.3], "RPBE": [-0.5, 1.4, -1.4, 1.2, 2.9], "bonds_at_the_saddle": "C–C 1.93 Å", "log10_prefactor": 13.5}, {"step": "CCHCHC* + C* → CCHCHCC*", "times": "2", "values": "as above"}, {"step": "2 H* → H2*, with no saddle by assumption", "times": "15/2", "note": "Many starts of H2* fell apart as they relaxed on the learned potential PET-MAD, so the simulation lets it split and rejoin with no saddle, beside any path that has one. DFT didn't test that.", "reaction_energy_eV": {"rev-vdW-DF2": 0.54, "r²SCAN+rVV10": 0.6, "optB88-vdW": 0.52, "RPBE": 0.48}}, {"step": "H2* → H2(g)", "times": "15/2", "rev-vdW-DF2": [0.59, 0.59, 8.3, 9.3, 10.0], "r²SCAN+rVV10": [0.75, 0.75, 6.5, 7.8, 8.7], "optB88-vdW": [0.52, 0.52, 9.0, 9.8, 10.4], "RPBE": [0.38, 0.38, 10.5, 11.1, 11.5], "log10_prefactor": 14.4}, {"step": "Rh* → Rh(s)", "values": "as above"}]}, "by_thermodynamics": {"about": "Each reactant's most favourable overall reaction by itself or with the film, whatever its rate, among the calculated solids and this network's gases, by rev-vdW-DF2's free energy at 300 °C.", "Rh(EtCp)(cod)": {"reaction": "Rh(EtCp)(cod)(g) → Rh(s) + 39/4 C(s) + 21/4 CH4(g)", "electronic energy, and free energy at 200, 300 and 400 °C with each gas at 1 bar, in eV": {"rev-vdW-DF2": [-5.4, -8.44, -9.0, -9.54], "r²SCAN+rVV10": [-5.55, -8.59, -9.15, -9.69], "optB88-vdW": [-5.59, -8.63, -9.19, -9.73], "RPBE": [-4.87, -7.9, -8.46, -9.0]}, "agreement": "The functionals agree on the sign at 300 °C, where they differ by up to 0.73 eV, or 8% of its mean size."}, "CH3OH": {"reaction": "CH3OH(g) → 1/4 CO2(g) + 3/4 CH4(g) + 1/2 H2O(g)", "electronic energy, and free energy at 200, 300 and 400 °C with each gas at 1 bar, in eV": {"rev-vdW-DF2": [-0.68, -0.99, -1.04, -1.09], "r²SCAN+rVV10": [-0.7, -1.01, -1.06, -1.11], "optB88-vdW": [-0.68, -0.99, -1.04, -1.1], "RPBE": [-0.78, -1.09, -1.15, -1.2]}, "agreement": "The functionals agree on the sign at 300 °C, where they differ by up to 0.11 eV, or 10% of its mean size."}}, "decomposition_in_the_gas": {"method": "Single points in Gaussian bases in our DFT code, on PBE0-D3(BJ) structures, for the single steps that a search with the learned potential OrbMol-v2 found likeliest. Saddles have transition-state theory's rates, and bonds that break without one a ceiling, from rejoining at every collision. The rates are for 10 Pa of the vapour in 100 Pa of N2, and are forward ones alone, so less is lost where the products rejoin. Surfaces, chains and routes of several steps aren't counted, and can be far faster. Against 5 measured rates of silanes' and aluminium alkyls' eliminations at high pressure, the rates were off by a mean factor of 18.1 in ωB97M-V, 19.8 in PBE0-D3(BJ) and 86.0 in r²SCAN-D4. As free-energy barriers, in ωB97M-V, 8 differences between them of over 0.2 eV (0.68 on average) were 29% off, and 100% had the right sign. So ωB97M-V missed our pass mark (tenfold, with differences under 50% off and 85% right in sign). No transition metal's rate was checked, nor the slowing at low pressure. These rates aren't in the simulation.", "Rh(EtCp)(cod)": {"fastest_at_400_°C": "Rh(EtCp)(cod) → Rh(EtCp) + cod", "doubts": ["A cyclic diene can pass its hydrogens to the metal and on to another ligand, or lose them as H2, in several steps, which the total lacks.", "Some of these results are doubtful; see the notes after them."], "log10 of a ceiling on the calculated channels' forward rate per second at 200, 300 and 400 °C": {"ωB97M-V": [-15.5, -9.0, -4.5], "PBE0-D3(BJ)": [-16.2, -10.0, -5.5], "r²SCAN-D4": [-12.9, -7.2, -3.3], "ωB97M(2)": [-18.1, -11.7, -7.0]}, "notes_on_the_results": {"doubts": ["The fastest channel, Rh(EtCp)(cod) → Rh(EtCp) + cod, needs a change of spin, so its real rate may be lower by many powers of ten.", "ωB97M-V's energy of Rh(EtCp)(cod) → Rh(EtCp) + cod is 54 kJ/mol below CCSD(T)'s 402 (both electronic), so the main value is unsure."]}}, "CH3OH": {"fastest_at_400_°C": "CH3OH → CH3 + OH", "log10 of a ceiling on the calculated channels' forward rate per second at 200, 300 and 400 °C": {"ωB97M-V": [-27.2, -20.1, -15.0], "PBE0-D3(BJ)": [-26.3, -19.3, -14.4], "r²SCAN-D4": [-24.5, -17.9, -13.2], "ωB97M(2)": [-27.5, -20.3, -15.2], "CCSD(T)": [-26.8, -19.7, -14.8]}}}}, "simulated_growth": {"about": "Simulated every 25 °C. Growth is the metal's atoms a nm² in the last cycle, and counts from 0.15. It's unlimited, as in chemical vapour deposition, if it's over 30 or if a dose of the precursor by itself still deposits over a quarter as much after 200 to 1,900 s of it, on the shared steps, which lack any traps or routes that this cycle's add. That deposit may then still be changing, by tenfold or more. What one reactant deposits otherwise is named at about that share, and etching is a net loss of the metal. Such rates assume an endless supply of gas. Self-limited growth needn't be saturated, since the cycle may clear the residues that stop a reactant by itself. A window is where growth is self-limited, the metal's share of the deposit is within 9 at.% of the film's, the precursor doesn't go on depositing with its residues, and no foreign solid is named. One is named only if it's favoured at the end of every dose (in unlimited growth, of the precursor's), among the elements and the incomplete set of compounds, nearly all binary, that were calculated. The face also has to hold over one atom a nm² of each of its foreign elements, even if only in whole ligands, so a solid may be favoured within a window too. Of several, the one that gains most for each of its atoms is named, though another may be more stable. All four functionals put every checked deposition from a halide, a carbonyl or RuO4 too far uphill, by about half of its enthalpy's mean size, so a lack of growth, or etching, may be false even where they agree.", "doubt": "In the model all sites are alike, and each fragment and top has the best place that was found, so on this face every site can act as the step's edge, and the terraces have no paths of their own. As the precursor lands, a ligand already lets go of much of its hold on the metal, so its binding includes that, and its first barriers aren't those of the whole molecule. Whether a search finds such a form is partly chance, and can make similar precursors' binding differ by over 2 eV. The precursor's carbon has no sink in the model's main runs, so any that stays shuts the face, and limits the growth by assumption. A lack of deposition by the precursor alone, or a window's upper end, is therefore no sign that it's stable. In the other limit, if its carbon can also become graphite with no barrier, which may be too easy, the precursor alone first goes on depositing at 275 °C in rev-vdW-DF2. Only bare C atoms and chains become graphite, so any other fragments can jam the face, and delay that by over 100 K.", "rev-vdW-DF2": {"outcomes": {"50 to 650 °C": "no growth of Rh, with solid C favoured"}, "°C": [100, 150, 200, 250, 300, 350, 400], "Rh in a cycle": [0, 0, 0, 0, 0, 0, 0], "Rh from the precursor alone, with no sink for its carbon": [0, 0, 0, 0, 0, 0, 0], "Rh from the precursor alone, if its residues can form solids, and its carbon graphite, with no barrier": [0, 0, 0, 0, 1.8, 2.1, 7.0], "C left in broken ligands by its first dose": [20, 21, 21, 21, 20, 19, 18], "at_400_°C_where_the_cycles_give_no_growth": {"left_on_each_nm2": {"CCHCHCC*": 3.6, "C*": 0.3, "CCHCC*": 0.15, "CCHC*": 0.098}, "most_limiting_step": "The face is still slowly filling with C, of which the doses remove less than they bring."}}, "r²SCAN+rVV10": {"outcomes": {"50 to 650 °C": "no growth of Rh, with solid C favoured"}, "°C": [100, 150, 200, 250, 300, 350, 400], "Rh in a cycle": [0, 0, 0, 0, 0, 0, 0], "Rh from the precursor alone, with no sink for its carbon": [0, 0, 0, 0, 0, 0, 0], "Rh from the precursor alone, if its residues can form solids, and its carbon graphite, with no barrier": [0, 0, 0, 0, 1.5, 1.7, 2.8], "C left in broken ligands by its first dose": [20, 21, 21, 21, 21, 20, 20], "at_400_°C_where_the_cycles_give_no_growth": {"left_on_each_nm2": {"CCHCHCC*": 3.8, "C*": 0.22, "CCHC*": 0.073}, "most_limiting_step": "The face is still slowly filling with C, of which the doses remove less than they bring."}}, "optB88-vdW": {"outcomes": {"50 to 650 °C": "no growth of Rh, with solid C favoured"}, "°C": [100, 150, 200, 250, 300, 350, 400], "Rh in a cycle": [0, 0, 0, 0, 0, 0, 0], "Rh from the precursor alone, with no sink for its carbon": [0, 0, 0, 0, 0, 0, 0], "Rh from the precursor alone, if its residues can form solids, and its carbon graphite, with no barrier": [0, 0, 0, 0, 1.7, 2.2, 3.2], "C left in broken ligands by its first dose": [21, 21, 21, 21, 21, 21, 20], "at_400_°C_where_the_cycles_give_no_growth": {"left_on_each_nm2": {"CCHCHCC*": 3.9, "C2*": 0.086, "C*": 0.054}}}, "RPBE": {"outcomes": {"50 to 650 °C": "no growth of Rh"}, "°C": [100, 150, 200, 250, 300, 350, 400], "Rh in a cycle": [0, 0, 0, 0, 0, 0, 0], "Rh from the precursor alone, with no sink for its carbon": [0, 0, 0, 0, 0, 0, 0], "Rh from the precursor alone, if its residues can form solids, and its carbon graphite, with no barrier": [0, 0, 0, 0, 0, 0, 0], "C left in broken ligands by its first dose": [0, 0, 0, 0, 0, 0, 0], "at_400_°C_where_the_cycles_give_no_growth": {"left_on_each_nm2": {"Rh*": 0.079}, "most_limiting_step": "Rh(EtCp)(cod)* → Rh(cod)* + (EtCp)*, in the dose and purge of Rh(EtCp)(cod). Its barrier on the bare face is 0.39 eV. Made ten times faster both ways, it raises the growth a few cycles later from 1.7e-05 to 0.00011, the most of 59 tried that pile up no residue. Over the last 20 of 200 more cycles the mean growth is 9.1e-05 with that haste, and 1.6e-05 without."}}, "rev-vdW-DF2, if every adsorbate crowds every other": {"50 to 650 °C": "no growth of Rh, with solid C favoured"}}, "one_simulated_cycle": {"about": "Cycle 100 of rev-vdW-DF2's simulation at 400 °C, on each nm². Only the largest amounts are given.", "doses": [{"dose": "Rh(EtCp)(cod)", "gases_given_off_less_taken_up": {"H2(g)": 0.0072}, "left_after_its_purge": {"CCHCHCC*": 3.6, "C*": 0.3, "CCHCC*": 0.17, "CCHC*": 0.096}}, {"dose": "CH3OH", "gases_given_off_less_taken_up": {"H2(g)": 2.1, "CH3OH(g)": -1.9, "HCHO(g)": 1.6, "CO(g)": 0.27}, "left_after_its_purge": {"CCHCHCC*": 3.6, "C*": 0.3, "CCHCC*": 0.15, "CCHC*": 0.098}}]}, "simulated_window_up_to_400_°C": {"rev-vdW-DF2": "none", "r²SCAN+rVV10": "none", "optB88-vdW": "none", "RPBE": "none", "agreement": "No functional has one.", "rev-vdW-DF2, if every adsorbate crowds every other": "none"}}